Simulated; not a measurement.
{"formula": "CaTiSiO5", "space_group": "C2/c", "property": "lattice thermal conductivity", "of": {"temperature_K": 600}, "method": {"name": "the phonons' Boltzmann equation with three-phonon, four-phonon and isotope scattering, and wave-like tunnelling between branches, on forces from r²SCAN", "program": "The DFT code, phono3py 4.13 and FourPhonon 1.3, with our own scripts for the force constants", "known_error": "In our tests near 300 K, some in PBEsol, crystals that were too anharmonic for this method or had imaginary modes came out at 0.3 to 4 times the measured value."}, "notes": ["An element's sites are numbered in the order in which the structure lists them.", "Wavevectors q are in the reciprocal axes of the conventional cell.", "The remaining notes are on the crystal's structure and ground state.", "A measured crystal that otherwise matches it is reported with a distortion to a lower symmetry, which the calculated one lacks.", "In a wide-gap oxide of Ti, V, Nb, Ta, Mo or W, the gap in r²SCAN is typically 0 to 15% below the measured edge of absorption, by our tests."], "caution": "Some of these results are doubtful; see the notes after them.", "values": {"conductivity_W_per_m_K": null}, "structure": {"cell": {"a": 6.574, "b": 8.698, "c": 7.038, "beta": 113.81}, "sites": [["Ca", "4e", 0, 0.3296, 0.25], ["Ti", "4a", 0, 0, 0], ["Si", "4e", 0, 0.681, 0.25], ["O", "4e", 0, 0.0702, 0.25], ["O", "8f", 0.1013, 0.2125, 0.6169], ["O", "8f", 0.1853, 0.4352, 0.9102]], "relaxed_in": "r²SCAN", "starting_structure": "a measured one from the Crystallography Open Database"}, "ground_state": {"method": "r²SCAN", "program": "dft", "energy_above_hull_meV_per_atom": 0, "magnetic_order": "none"}, "notes_on_the_results": {"notes": ["The conductivity isn't settled, since at 600 K the calculated widths of its phonons are on average 8.7% of their frequencies, and we trust this perturbation theory only up to 8%. The fitted force constants give no imaginary phonon.", "The solution itself came to 2.43 W/(m K), as a mean over directions. That and the figures below may be far off, and count as no values. In our tests, crystals that were too anharmonic mostly came out at 0.4 to 0.9 times their measured conductivities, but CuI at 4 times. The force constants were fitted to the forces in 86 randomly displaced supercells, with Born charges found by perturbation theory with r²SCAN.", "By direction, the solution came to 2.34 W/(m K) along a, 2.09 along b and 2.70 along c, and its principal values are 2.09, 2.32 and 2.86. The lowest lies along b.", "The heat capacity is 3.22 MJ/(m³ K). In displacements as large as classical thermal motion's, the cubic forces are 19% of the harmonic ones. The strongest bonds set that figure, which says little of a loosely held atom. Over all the modes, most of which carry little heat, the phonons' widths are on average 8.7% of their frequencies. Four-phonon collisions make 20% of the scattering of those that carry the heat.", "Half of the heat is carried by phonons below 149 cm⁻¹, and nine tenths below 606, in a spectrum that reaches 1021 and whose widest gap runs from 776 to 845. Half is carried by free paths of over 1.2 nm, in modes that hold 3.9% of the heat capacity. Half is carried by phonons that are faster than 3.4 km/s, and half by those that live longer than 0.40 ps. These medians follow whichever modes still carry the heat, so more scattering can raise them.", "By frequency, in steps of 100 cm⁻¹ from zero, the shares of the heat are 36, 23, 13, 9, 4, 5 and 6%, with 4% above 700. By branch, counted from the lowest at each wavevector, the first 6 carry 15, 17, 7, 5, 6 and 3%, and the other 42 together 47%.", "These are the 8 modes with the largest shares of the heat on this mesh of 490 wavevectors, each with its number of equivalent wavevectors, its frequency, speed and lifetime, and their joint share: branch 1 at q = (0, 0, 1/7), ×2, 28 cm⁻¹, 4.3 km/s, 13 ps, 2.9%; branch 2 at q = (0, 0, 1/7), ×2, 39 cm⁻¹, 6.0 km/s, 5.6 ps, 2.5%; branch 2 at q = (0, 1/5, 0), ×2, 38 cm⁻¹, 4.5 km/s, 7.5 ps, 2.2%; branch 1 at q = (1/7, 0, −1/7), ×2, 30 cm⁻¹, 4.0 km/s, 9.2 ps, 2.0%; branch 2 at q = (1/7, 0, 0), ×2, 39 cm⁻¹, 4.8 km/s, 6.2 ps, 1.9%; branch 1 at q = (1/7, 0, 0), ×2, 31 cm⁻¹, 3.7 km/s, 10 ps, 1.9%; branch 2 at q = (0, 1/5, 1/7), ×4, 53 cm⁻¹, 4.7 km/s, 3.5 ps, 1.7%; branch 2 at q = (1/7, 1/5, 0), ×4, 60 cm⁻¹, 5.2 km/s, 2.4 ps, 1.4%. The modes nearest Γ also stand for the longer waves that the mesh misses, so their shares, and those of the lowest frequencies, depend on the mesh. The four-phonon rates are sampled at random, so the lifetime and share of a mode that is scattered mostly that way can be far off.", "It would be 20% higher without four-phonon scattering, the same with one isotope of each element, and 1% lower by relaxation times, which treat every collision as resisting the flow. Tunnelling between modes gives 48% of it, or 1.2 W/(m K), which is left out of the shares of the heat above. Our own correction for the longest sound waves, which phono3py's mesh samples poorly, gives 5% of the conductivity. In grains of 100 nm, whose walls scatter every phonon, it is 2.33 W/(m K), or 96% as much. Of the heat in those grains, tunnelling aside, half is carried below 168 cm⁻¹ and nine tenths below 613, and the lowest three branches carry 34%. With the bulk crystal's tunnelling, the conductivity within such a grain is 2.21 W/(m K) along a, 2.04 along b and 2.63 along c. Tunnelling isn't calculated again for the mean values without four-phonon scattering, with one isotope of each element and in grains, but is held at 1.2 W/(m K).", "By the fitted force constants, the lowest optical mode at Γ is 83 cm⁻¹, moving the atoms mostly along c, with 73% of its kinetic energy on Ca and 25% on O (18% on O3); and the lowest mode of the waves that double the cell, at q = (1/2, 1/2, 0), is 67 cm⁻¹, moving the atoms mostly along c, with 68% of its kinetic energy on Ca, 19% on Ti and 12% on O.", "At 600 K its phonons are strongly damped. Heat then also shifts their frequencies, which is left out, and can change the value by a third or more.", "A separate calculation of its harmonic spectrum, by frozen waves, found no imaginary mode at its own wavevectors.", "The remaining notes are on the crystal's structure and ground state.", "The crystal's relaxation began in space group P2_1/c with 32 atoms in the primitive cell, and ended within 0.03 Å of the higher symmetry of space group C2/c."]}, "run_times": {"this_property": ["Drawing of randomly displaced supercells: 3 s on 4 vCPUs (AMD EPYC).", "r²SCAN single point, 70 runs: from 9 s (80 atoms, 4 k-points) to 39 s (80 atoms, 2×2×2 k-mesh) on 16 vCPUs, summing to 16 min.", "r²SCAN single point, 20 runs: from 22 s to 34 s (both of those: 48 atoms, 2×2×2 k-mesh) on 4 vCPUs (AMD EPYC), summing to 8.9 min.", "r²SCAN DFPT permittivity and Born charges with their ground state (16 atoms, 48 k-points, further k-points of its own for the field's response): 19 s on 16 vCPUs (AMD EPYC).", "phono3py and FourPhonon, phonon Boltzmann transport with three-phonon scattering and randomly sampled four-phonon processes, after a fit of force constants to given forces (16 atoms, 490 three-phonon q-points): 7.7 min on 16 vCPUs (Intel Xeon).", "Together these used 7.0 vCPU-hours."]}}